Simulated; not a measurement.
{"series": "CHC(O)O* → CC(O)O* + H*, on the clean faces of conductors", "what_changes": "the face", "about": "These values are gathered from the members' own records, and the series may have further members that aren't given here. A pair of members is compared in the methods that have both. The methods disagree on it if two put it in opposite orders, each by more than any stated margin, and it's otherwise too close to tell if one is within that margin. Signs are counted likewise. A percentage is null where the mean size is within the margin. Agreement between methods doesn't show that they're right.", "quantities": [{"quantity": "the reaction's energy, in eV", "methods_and_checks": ["Plane-wave PAW DFT. rev-vdW-DF2 made the structures and vibrations, from starts that learned potentials proposed, and r²SCAN+rVV10, optB88-vdW and RPBE are single points on those structures. optB88-vdW is close kin to rev-vdW-DF2, so their agreement shows little, and RPBE has no dispersion, so it binds large fragments too weakly. A star marks what is adsorbed. Each fragment is alone in its cell on a clean face, where a film that grows is crowded and rough. Energies are electronic, with no zero-point energy unless they say so. Against 9 binding energies of H, O and small molecules on Ru, Rh and Ir, derived from measurements, the mean absolute error was 0.33 eV (29% of the mean size) in rev-vdW-DF2, 0.49 (43%) in r²SCAN+rVV10, 0.33 (29%) in optB88-vdW and 0.29 (25%) in RPBE. In rev-vdW-DF2, all of them were too strong. RPBE's error is mostly that of NH₃ and two alkanes, which it binds too weakly or not at all. In rev-vdW-DF2, 7 differences between them of over 0.2 eV (0.61 on average) were 25% off, and 100% had the right sign. So rev-vdW-DF2 missed our pass mark (0.2 eV and 25%, with differences under 50% off and 85% right in sign). Trends between faces are barely tested. No measured case had a halogen, a precursor or a large ligand, or was on Mo or a compound."], "members": [{"member": "Ir(100)", "rev-vdW-DF2": 0.23, "r²SCAN+rVV10": 0.23, "optB88-vdW": 0.33, "RPBE": 0.13}, {"member": "Ir(211)", "rev-vdW-DF2": -0.48, "r²SCAN+rVV10": -0.54, "optB88-vdW": -0.4, "RPBE": -0.62}, {"member": "Mo(110)", "rev-vdW-DF2": -0.27, "r²SCAN+rVV10": -0.4, "optB88-vdW": -0.22, "RPBE": 0.01}, {"member": "Mo(321)", "rev-vdW-DF2": -0.53, "r²SCAN+rVV10": -0.59, "optB88-vdW": -0.54, "RPBE": -0.47}, {"member": "Rh(100)", "rev-vdW-DF2": 0.06, "r²SCAN+rVV10": 0.04, "optB88-vdW": 0.17, "RPBE": -0.01}, {"member": "Ru(10-15)", "rev-vdW-DF2": -0.63, "r²SCAN+rVV10": -0.64, "optB88-vdW": -0.59, "RPBE": -0.79}], "agreement": {"margin": 0.05, "all methods but RPBE": {"on_each_member's_sign": {"agree": 5, "disagree": 0, "too_close_to_tell": 1}, "on_each_pair's_order": {"agree": 13, "disagree": 0, "too_close_to_tell": 2}}, "all methods": {"on_each_member's_sign": {"agree": 4, "disagree": 0, "too_close_to_tell": 2}, "on_each_pair's_order": {"agree": 12, "disagree": 1, "too_close_to_tell": 2}}, "r²SCAN+rVV10 against rev-vdW-DF2": {"on_each_member's_sign": {"agree": 5, "disagree": 0, "too_close_to_tell": 1}, "on_each_pair's_order": {"agree": 13, "disagree": 0, "too_close_to_tell": 2}, "mean_difference": -0.0467, "mean_absolute_difference_as_percent_of_the_mean_size": 12.7, "mean_absolute_difference_in_changes_between_members_as_percent_of_their_mean_size": 13.4}, "optB88-vdW against rev-vdW-DF2": {"on_each_member's_sign": {"agree": 6, "disagree": 0}, "on_each_pair's_order": {"agree": 13, "disagree": 0, "too_close_to_tell": 2}, "mean_difference": 0.0617, "mean_absolute_difference_as_percent_of_the_mean_size": 17.7, "mean_absolute_difference_in_changes_between_members_as_percent_of_their_mean_size": 12.9}, "RPBE against rev-vdW-DF2": {"on_each_member's_sign": {"agree": 4, "disagree": 0, "too_close_to_tell": 2}, "on_each_pair's_order": {"agree": 13, "disagree": 0, "too_close_to_tell": 2}, "mean_difference": -0.0217, "mean_absolute_difference_as_percent_of_the_mean_size": 36.8, "mean_absolute_difference_in_changes_between_members_as_percent_of_their_mean_size": 45.1}}}, {"quantity": "the barrier, as the rise from the reactants to the highest of them, the top and the products, in eV", "methods_and_checks": ["Plane-wave PAW DFT. rev-vdW-DF2 made the structures and vibrations, from starts that learned potentials proposed, and r²SCAN+rVV10, optB88-vdW and RPBE are single points on those structures. optB88-vdW is close kin to rev-vdW-DF2, so their agreement shows little, and RPBE has no dispersion, so it binds large fragments too weakly. A star marks what is adsorbed. Each fragment is alone in its cell on a clean face, where a film that grows is crowded and rough. Energies are electronic, with no zero-point energy unless they say so. Against 15 barriers of small molecules on Ru, Rh, Ir and NiAl, derived from measurements (three are those of functionals that match molecular beams, one of them RPBE), the mean absolute error was 0.41 eV (46% of the mean size) in rev-vdW-DF2, 0.50 (55%) in r²SCAN+rVV10, 0.35 (39%) in optB88-vdW and 0.16 (18%) in RPBE. On average rev-vdW-DF2 put the 7 from the gas 0.56 eV (77%) too low, the 5 splittings on the surface 0.29 eV (31%) too low and the 3 recombinations 0.28 eV (22%) too high. In rev-vdW-DF2, 29 differences between them of over 0.2 eV (0.87 on average) were 58% off, and 86% had the right sign. So rev-vdW-DF2 missed our pass mark (0.2 eV and 25%, with differences under 50% off and 85% right in sign). RPBE met it. Trends between faces are barely tested. No measured case had a halogen, a precursor or a large ligand, or was on Mo or a silicide."], "members": [{"member": "Ir(100)", "rev-vdW-DF2": 1.05, "r²SCAN+rVV10": 1.03, "optB88-vdW": 1.1, "RPBE": 1.08}, {"member": "Ir(211)", "note": "The saddle's mode hardly changes the reacting C–H distance, so it's mainly another motion, such as a turn, a slide or an approach to the slab. On a rigid slab the saddle has no imaginary mode, so its lowest one is left out of the rates.", "rev-vdW-DF2": 0.85, "r²SCAN+rVV10": 1.0, "optB88-vdW": 0.87, "RPBE": 0.61}, {"member": "Mo(110)", "rev-vdW-DF2": 0.76, "r²SCAN+rVV10": 0.71, "optB88-vdW": 0.85, "RPBE": 1.03}, {"member": "Mo(321)", "rev-vdW-DF2": 0.42, "r²SCAN+rVV10": 0.45, "optB88-vdW": 0.44, "RPBE": 0.45}, {"member": "Rh(100)", "rev-vdW-DF2": 0.73, "r²SCAN+rVV10": 0.76, "optB88-vdW": 0.84, "RPBE": 0.67}, {"member": "Ru(10-15)", "rev-vdW-DF2": 0.3, "r²SCAN+rVV10": 0.34, "optB88-vdW": 0.39, "RPBE": 0.17}], "agreement": {"margin": 0.05, "all methods but RPBE": {"on_each_member's_sign": {"agree": 6, "disagree": 0}, "on_each_pair's_order": {"agree": 10, "disagree": 0, "too_close_to_tell": 5}}, "all methods": {"on_each_member's_sign": {"agree": 6, "disagree": 0}, "on_each_pair's_order": {"agree": 9, "disagree": 2, "too_close_to_tell": 4}}, "r²SCAN+rVV10 against rev-vdW-DF2": {"on_each_member's_sign": {"agree": 6, "disagree": 0}, "on_each_pair's_order": {"agree": 13, "disagree": 0, "too_close_to_tell": 2}, "mean_difference": 0.03, "mean_absolute_difference_as_percent_of_the_mean_size": 7.8, "mean_absolute_difference_in_changes_between_members_as_percent_of_their_mean_size": 23.3}, "optB88-vdW against rev-vdW-DF2": {"on_each_member's_sign": {"agree": 6, "disagree": 0}, "on_each_pair's_order": {"agree": 11, "disagree": 0, "too_close_to_tell": 4}, "mean_difference": 0.0633, "mean_absolute_difference_as_percent_of_the_mean_size": 9.2, "mean_absolute_difference_in_changes_between_members_as_percent_of_their_mean_size": 13.8}, "RPBE against rev-vdW-DF2": {"on_each_member's_sign": {"agree": 6, "disagree": 0}, "on_each_pair's_order": {"agree": 11, "disagree": 2, "too_close_to_tell": 2}, "mean_difference": -0.0167, "mean_absolute_difference_as_percent_of_the_mean_size": 18.5, "mean_absolute_difference_in_changes_between_members_as_percent_of_their_mean_size": 61.5}}}]}